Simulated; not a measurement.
{"formula": "C23H13NO2", "space_group": "P2_1/m", "property": "Bader charges", "method": {"name": "r²SCAN+rVV10, with Bader's analysis of the density", "program": "our DFT code", "known_error": "In our tests on over 100 crystals, our DFT code's and VASP's mean charges of an element differed by 0.01 e in the median, and by about 0.3 e at most, in perchlorates, where our DFT code's match a calculation with all the electrons."}, "notes": ["Sites are numbered by element in the order of the structure's list, and are given only where an element's atoms differ by 0.05 e or more.", "A Bader charge is not an oxidation state: in a salt it's usually smaller, and in an alloy it also counts how the atoms share the space.", "Our own script averages the atoms' charges, and gives any maximum of the density on a bond between two like atoms of a non-metal or metalloid to those atoms."], "caution": "The crystal's structure or ground state is in some doubt; see the notes after the results.", "structure": {"cell": {"a": 9.571, "b": 6.826, "c": 11.675, "beta": 94.75}, "sites": [["C", "2e", -0.0015, 0.25, 0.1234], ["C", "2e", 0.0136, 0.25, 0.5736], ["C", "2e", 0.0644, 0.25, 0.8973], ["C", "2e", 0.0954, 0.25, 0.7756], ["C", "2e", 0.1514, 0.25, 0.5428], ["C", "2e", 0.1419, 0.25, 0.1012], ["C", "2e", 0.1754, 0.25, 0.9874], ["C", "2e", 0.2339, 0.25, 0.7441], ["C", "2e", 0.2603, 0.25, 0.6283], ["C", "2e", 0.2507, 0.25, 0.1997], ["C", "2e", 0.3227, 0.25, 0.9591], ["C", "2e", 0.353, 0.25, 0.8315], ["C", "2e", 0.4564, 0.25, 0.3835], ["C", "2e", 0.7118, 0.25, 0.1575], ["C", "2e", 0.7519, 0.25, 0.0469], ["C", "2e", 0.8131, 0.25, 0.2522], ["C", "2e", 0.8957, 0.25, 0.0274], ["C", "2e", 0.9534, 0.25, 0.2357], ["C", "2e", 0.9862, 0.25, 0.6883], ["C", "4f", 0.3018, 0.0734, 0.2462], ["C", "4f", 0.4043, 0.074, 0.3378], ["H", "2e", 0.0315, 0.25, 0.3082], ["H", "2e", 0.1745, 0.25, 0.4535], ["H", "2e", 0.368, 0.25, 0.6068], ["H", "2e", 0.5388, 0.25, 0.4532], ["H", "2e", 0.6013, 0.25, 0.1712], ["H", "2e", 0.6734, 0.25, 0.9742], ["H", "2e", 0.7788, 0.25, 0.3383], ["H", "2e", 0.8795, 0.25, 0.7118], ["H", "2e", 0.9269, 0.25, 0.5077], ["H", "4f", 0.2646, 0.5631, 0.2074], ["H", "4f", 0.4455, 0.5642, 0.3711], ["O", "2e", 0.4227, 0.25, 0.0299], ["O", "2e", 0.4746, 0.25, 0.8085], ["N", "2e", 0.9309, 0.25, 0.9173]], "relaxed_in": "r²SCAN+rVV10", "starting_structure": "a measured one from the Crystallography Open Database"}, "values": {"mean_charges_e": {"C": 0.12, "H": 0.07, "O": -1.14, "N": -1.29}, "charges_of_unlike_sites_e": {"C1": -0.01, "C2": -0.03, "C3": 0.63, "C4": -0.02, "C5": -0.03, "C6": 0.0, "C7": -0.03, "C8": -0.03, "C9": -0.03, "C10": -0.01, "C11": 1.03, "C12": 1.01, "C13": -0.05, "C14": -0.05, "C15": -0.04, "C16": -0.03, "C17": 0.51, "C18": -0.03, "C19": -0.01, "C20": -0.02, "C21": -0.03, "H1": 0.06, "H2": 0.07, "H3": 0.07, "H4": 0.02, "H5": 0.12, "H6": 0.13, "H7": 0.04, "H8": 0.08, "H9": 0.05, "H10": 0.08, "H11": 0.04}, "mean_basin_volumes_Å3": {"C": 10.3, "H": 6.4, "O": 18.1, "N": 14.3}}, "ground_state": {"method": "r²SCAN+rVV10", "program": "our DFT code", "energy_above_hull_meV_per_atom": 226, "magnetic_order": "none"}, "notes_on_the_results": {"notes": ["The basins leave out 2% of the cell, where the density is under 0.001 electrons per bohr³.", "The remaining notes are on the crystal's structure and ground state.", "Its volume ends 6% smaller than in the measured structure from which it began. The calculation leaves out thermal and zero-point expansion.", "In our tests on crystals of molecules, so narrow a gap in r²SCAN+rVV10 was typically 25 to 40% narrower than HSE06's, which may itself be too narrow."]}, "run_times": {"this_property": ["Our DFT code, r²SCAN+rVV10 single point with Bader charges (78 atoms, 60 k-points): 22 s on 16 vCPUs (AMD EPYC)."]}}